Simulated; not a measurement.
{"pair": "Re–Re", "atomic_numbers": [75, 75], "series": ["Short-range repulsion between Re and another atom", "Short-range repulsion between two atoms of one element"], "about": "The energy of two neutral atoms as they're pushed together, over that of the separate atoms in the same method. It sets how an ion scatters and slows in plasma etching, sputtering and implantation. Each value is that of the lowest electronic state found with the nuclei at rest. A real collision can be too fast to stay in that state, and can eject electrons, and in a solid the neighbours change the last few eV.", "method": "All-electron calculations in PySCF, spin-unrestricted, with scalar relativity (spin-free X2C), Gaussian nuclei, density fitting and no spin–orbit coupling. The basis is Dyall's uncontracted all-electron triple-zeta one, to which we added even-tempered diffuse functions, and d and f functions in its gaps. It has no counterpoise correction. Of the functionals, r²SCAN is the main one, and only ωB97M-V has a term for dispersion.", "search": "At each distance r²SCAN searched the spins and the numbers of filled σ, π, δ and φ orbitals, in the like double-zeta basis, with real orbitals and the symmetry C2v. It moved one electron at a time, tried the neighbouring distances' configurations and orbitals, and tried opposite spins on the two atoms. The other methods ranked up to twelve of its configurations within 2 eV of its lowest, in that basis. Its own lowest few and each of theirs were then run in the triple-zeta basis, where each method gives its lowest. They all start from r²SCAN's orbitals, so they can miss a state that it puts higher or lacks, as where Hartree–Fock would part the two spins further, or slide into another of the same symmetry. No solution's stability was tested, so one may be a saddle point, and too high. For each free atom, up to eight within 2 eV were run in every method. A d-block atom was also run from every high-spin filling of its s and d orbitals, and of their hybrids. Under about 100 eV, Hartree–Fock then made a like search of its own for the pair, and gives the lower of its two results. MP2 and CCSD(T) weren't run on that search's states.", "correlated_methods": "CCSD(T) is unrestricted MP2 in the triple-zeta basis, plus the difference between CCSD(T) and MP2 in the double-zeta one, without its highest empty orbitals. For the pair it's the lowest over the configurations that are lowest in r²SCAN, ωB97M-V or MP2. A run with an amplitude over 0.6 has broken down, and isn't counted, for the pair or for an atom. CCSD(T) also needs the same Hartree–Fock determinant in both bases. So under 100 eV it isn't given where a jump in the difference between their MP2 correlation energies suggests otherwise, as at about 0.2% of points. MP2 and CCSD(T) correlate the outer 14 of the 150 electrons, and are given only at distances where a gap still lies between those and the rest. In MP2 tests of four heavy pairs that freeze shallow shells, that raised the repulsion by up to 4% at 20 to 110 eV, and by up to 16% at a few eV.", "formulas": "ZBL, Kr–C and Molière aren't calculations of this pair. They're the general screened Coulomb formulas that simulators of sputtering and implantation use, with the last two on Firsov's screening length, as in SDTrimSP's manual (Mutzke et al., report IPP 2019-02).", "numerical_checks": "A sample of 89 pairs was searched again, about twice as widely. Atoms with open d shells are the hardest to search, and there is one such atom in 39 of those pairs, and two in 14. Of the sample's 1845 distances, the second search was over 0.05 eV lower at 5 (at worst by 0.08 eV, for Mg–La at 2.2 Å, or 4% of its energy of 2.11 eV), and the first at 4 (at worst by 0.12 eV, for Br–Zr at 2 Å, or 7.1% of its energy of -1.67 eV). At 24 test geometries of 12 pairs, a much finer grid, exact integrals on the same density, and dropping fewer nearly dependent functions each moved r²SCAN's repulsion by at most 0.004 eV, and at most 0.7%.", "lab_check": "This sort of pair hasn't been checked against measurements, which we have only for pairs of noble gases. Pairs of noble gases missed our check against 26 curves of 14 pairs, which were fitted to the scattering of fast beams between 1954 and 1974, and mostly come from one review (Leonas, Sov. Phys. Usp. 15, 266 (1973)). At the middles of those curves, from 0.4 to 78 eV, r²SCAN's closest approach is off by a mean 5.4% (the mark was 5%, the signed mean is +3.7% and the worst 13%), CCSD(T)'s by 5.4% and the ZBL formula's by 9.7%. In its changes between pairs, of a mean 0.61 Å, r²SCAN is off by 21% (the mark was a third), with the right sign in 219 of the 222 over 0.1 Å.", "doubts": ["All the methods lack spin–orbit coupling, which is strong in Re. In rough tests of six pairs with W, Pt, Pb or Bi (smeared r²SCAN without spin, in the double-zeta basis), it raised the repulsion by 8 to 48% at 2 to 5 eV, and moved it by up to 5% near 35 eV, and by at most 0.6% over 200 eV. So the last few eV are probably too low, and the free atom's spin needn't be the real one's.", "Some of these results are doubtful; see the notes after them."], "free_atoms_in_r²SCAN": {"Re": {"spin": 5, "highest_filled_level_eV": -4.91}}, "energies_eV": [{"distance_Å": 0.45, "r²SCAN": 7418.6, "LDA": 7400.7, "PBE0": 7413.9, "ωB97M-V": 7417.9, "Hartree–Fock": 7424.0, "ZBL": 8718.4, "Kr–C": 7174.2, "Molière": 9197.5}, {"distance_Å": 0.5, "r²SCAN": 5215.6, "LDA": 5200.8, "PBE0": 5211.8, "ωB97M-V": 5214.9, "Hartree–Fock": 5219.0, "MP2": 5214.0, "CCSD(T)": 5214.6, "ZBL": 6245.3, "Kr–C": 5056.6, "Molière": 6665.6}, {"distance_Å": 0.6, "r²SCAN": 2629.4, "LDA": 2619.5, "PBE0": 2627.2, "ωB97M-V": 2629.5, "Hartree–Fock": 2630.6, "ZBL": 3378.9, "Kr–C": 2650.2, "Molière": 3611.6}, {"distance_Å": 0.7, "r²SCAN": 1423.9, "LDA": 1416.7, "PBE0": 1422.8, "ωB97M-V": 1424.6, "Hartree–Fock": 1425.9, "ZBL": 1927.8, "Kr–C": 1464.1, "Molière": 2015.4}, {"distance_Å": 0.8, "r²SCAN": 805.5, "LDA": 800.0, "PBE0": 805.2, "ωB97M-V": 806.6, "Hartree–Fock": 809.2, "ZBL": 1144.8, "Kr–C": 839.0, "Molière": 1148.5}, {"distance_Å": 0.9, "r²SCAN": 467.3, "LDA": 462.7, "PBE0": 467.4, "ωB97M-V": 468.6, "Hartree–Fock": 472.1, "ZBL": 702.3, "Kr–C": 493.4, "Molière": 665.0}, {"distance_Å": 1.0, "r²SCAN": 275.9, "LDA": 272.1, "PBE0": 276.3, "ωB97M-V": 277.3, "Hartree–Fock": 281.4, "ZBL": 442.9, "Kr–C": 295.6, "Molière": 389.8}, {"distance_Å": 1.1, "r²SCAN": 164.6, "LDA": 161.2, "PBE0": 165.0, "ωB97M-V": 165.9, "Hartree–Fock": 170.4, "ZBL": 286.2, "Kr–C": 179.6, "Molière": 230.8}, {"distance_Å": 1.2, "r²SCAN": 97.96, "LDA": 94.53, "PBE0": 98.35, "ωB97M-V": 99.15, "Hartree–Fock": 104.4, "MP2": 99.3, "CCSD(T)": 100.6, "ZBL": 189.1, "Kr–C": 110.3, "Molière": 137.8}, {"distance_Å": 1.3, "r²SCAN": 57.07, "LDA": 53.69, "PBE0": 57.57, "ωB97M-V": 58.42, "Hartree–Fock": 64.63, "MP2": 57.11, "CCSD(T)": 59.4, "ZBL": 127.4, "Kr–C": 68.27, "Molière": 82.88}, {"distance_Å": 1.4, "r²SCAN": 31.78, "LDA": 28.57, "PBE0": 32.37, "ωB97M-V": 33.38, "Hartree–Fock": 39.91, "MP2": 31.45, "CCSD(T)": 33.95, "ZBL": 87.41, "Kr–C": 42.56, "Molière": 50.13}, {"distance_Å": 1.5, "r²SCAN": 16.38, "LDA": 13.3, "PBE0": 17.09, "ωB97M-V": 18.19, "Hartree–Fock": 25.14, "MP2": 15.3, "CCSD(T)": 18.31, "ZBL": 60.93, "Kr–C": 26.68, "Molière": 30.48}, {"distance_Å": 1.6, "r²SCAN": 7.191, "LDA": 4.196, "PBE0": 8.017, "ωB97M-V": 9.207, "Hartree–Fock": 16.34, "MP2": 5.191, "CCSD(T)": 8.898, "ZBL": 43.08, "Kr–C": 16.81, "Molière": 18.61}, {"distance_Å": 1.8, "r²SCAN": -1.023, "LDA": -3.936, "PBE0": -0.003, "ωB97M-V": 1.407, "Hartree–Fock": 7.867, "MP2": -5.131, "CCSD(T)": 0.288, "ZBL": 22.31, "Kr–C": 6.747, "Molière": 7.019}, {"distance_Å": 2.0, "r²SCAN": -2.989, "LDA": -5.69, "PBE0": -1.934, "ωB97M-V": -0.755, "Hartree–Fock": 4.241, "MP2": -9.429, "CCSD(T)": -1.864, "ZBL": 12.0, "Kr–C": 2.743, "Molière": 2.68}], "closest_approach": {"about": "The turning point of a head-on collision with that energy in the centre-of-mass frame, by interpolating each method's energies.", "values": [{"energy_eV": 1, "distance_Å": {"r²SCAN": 1.719, "LDA": 1.653, "PBE0": 1.752, "ωB97M-V": 1.823, "MP2": 1.662, "CCSD(T)": 1.767, "ZBL": 2.879, "Kr–C": 2.227, "Molière": 2.207}, "formulas'_errors_in_%_of_r²SCAN's_distance": {"ZBL": 67.4, "Kr–C": 29.5, "Molière": 28.4}, "of_the_methods_but_Hartree–Fock": {"spread_in_%_of_r²SCAN's_distance": 9.9, "against_ZBL": "all stop the atoms closer together"}}, {"energy_eV": 3, "distance_Å": {"r²SCAN": 1.671, "LDA": 1.619, "PBE0": 1.692, "ωB97M-V": 1.734, "MP2": 1.63, "CCSD(T)": 1.705, "ZBL": 2.478, "Kr–C": 1.98, "Molière": 1.976}, "formulas'_errors_in_%_of_r²SCAN's_distance": {"ZBL": 48.3, "Kr–C": 18.5, "Molière": 18.3}, "of_the_methods_but_Hartree–Fock": {"spread_in_%_of_r²SCAN's_distance": 6.9, "against_ZBL": "all stop the atoms closer together"}}, {"energy_eV": 10, "distance_Å": {"r²SCAN": 1.563, "LDA": 1.53, "PBE0": 1.573, "ωB97M-V": 1.589, "Hartree–Fock": 1.73, "MP2": 1.546, "CCSD(T)": 1.585, "ZBL": 2.061, "Kr–C": 1.713, "Molière": 1.727}, "formulas'_errors_in_%_of_r²SCAN's_distance": {"ZBL": 31.8, "Kr–C": 9.6, "Molière": 10.5}, "of_the_methods_but_Hartree–Fock": {"spread_in_%_of_r²SCAN's_distance": 3.7, "against_ZBL": "all stop the atoms closer together"}}, {"energy_eV": 30, "distance_Å": {"r²SCAN": 1.409, "LDA": 1.393, "PBE0": 1.413, "ωB97M-V": 1.418, "Hartree–Fock": 1.461, "MP2": 1.407, "CCSD(T)": 1.421, "ZBL": 1.708, "Kr–C": 1.475, "Molière": 1.503}, "formulas'_errors_in_%_of_r²SCAN's_distance": {"ZBL": 21.2, "Kr–C": 4.6, "Molière": 6.7}, "of_the_methods_but_Hartree–Fock": {"spread_in_%_of_r²SCAN's_distance": 2.0, "against_ZBL": "all stop the atoms closer together"}}, {"energy_eV": 100, "distance_Å": {"r²SCAN": 1.196, "LDA": 1.19, "PBE0": 1.197, "ωB97M-V": 1.198, "Hartree–Fock": 1.209, "CCSD(T)": 1.201, "ZBL": 1.364, "Kr–C": 1.22, "Molière": 1.263}, "formulas'_errors_in_%_of_r²SCAN's_distance": {"ZBL": 14.0, "Kr–C": 2.0, "Molière": 5.6}, "of_the_methods_but_Hartree–Fock": {"spread_in_%_of_r²SCAN's_distance": 1.0, "against_ZBL": "all stop the atoms closer together"}}, {"energy_eV": 300, "distance_Å": {"r²SCAN": 0.984, "LDA": 0.981, "PBE0": 0.984, "ωB97M-V": 0.985, "Hartree–Fock": 0.987, "ZBL": 1.089, "Kr–C": 0.997, "Molière": 1.05}, "formulas'_errors_in_%_of_r²SCAN's_distance": {"ZBL": 10.7, "Kr–C": 1.3, "Molière": 6.7}, "of_the_methods_but_Hartree–Fock": {"spread_in_%_of_r²SCAN's_distance": 0.3, "against_ZBL": "all stop the atoms closer together"}}, {"energy_eV": 1000, "distance_Å": {"r²SCAN": 0.761, "LDA": 0.76, "PBE0": 0.761, "ωB97M-V": 0.762, "Hartree–Fock": 0.762, "ZBL": 0.827, "Kr–C": 0.768, "Molière": 0.825}, "formulas'_errors_in_%_of_r²SCAN's_distance": {"ZBL": 8.6, "Kr–C": 0.9, "Molière": 8.4}, "of_the_methods_but_Hartree–Fock": {"spread_in_%_of_r²SCAN's_distance": 0.2, "against_ZBL": "all stop the atoms closer together"}}, {"energy_eV": 3000, "distance_Å": {"r²SCAN": 0.58, "LDA": 0.579, "PBE0": 0.58, "ωB97M-V": 0.58, "Hartree–Fock": 0.58, "ZBL": 0.621, "Kr–C": 0.58, "Molière": 0.631}, "formulas'_errors_in_%_of_r²SCAN's_distance": {"ZBL": 7.0, "Kr–C": 0.0, "Molière": 8.9}, "of_the_methods_but_Hartree–Fock": {"spread_in_%_of_r²SCAN's_distance": 0.1, "against_ZBL": "all stop the atoms closer together"}}]}, "momentum_transfer_cross_section": {"about": "The classical scattering integral of 1 − cos θ over the impact area, at that energy in the centre-of-mass frame, by our own quadrature. A calculated curve counts only where it's positive, so the pair's attraction is left out. The nuclear stopping is the energy that the moving atom loses to one at rest, integrated over the impact area, and so is that area times half its loss in a head-on collision. It's for the elements' mean masses, and leaves out electronic stopping.", "values": [{"energy_eV": 100, "area_Å²": {"r²SCAN": 5.03, "LDA": 4.97, "PBE0": 5.03, "ωB97M-V": 5.04, "CCSD(T)": 5.08, "ZBL": 6.66, "Kr–C": 5.23, "Molière": 5.54}, "formulas'_errors_in_%_of_r²SCAN's_area": {"ZBL": 32.5, "Kr–C": 3.9, "Molière": 10.1}, "nuclear_stopping": {"Re on Re": {"energy_in_the_laboratory_eV": 200, "eV_Å²": {"r²SCAN": 503.0, "ZBL": 666.0}}}}, {"energy_eV": 300, "area_Å²": {"r²SCAN": 3.49, "LDA": 3.48, "PBE0": 3.49, "ωB97M-V": 3.49, "ZBL": 4.31, "Kr–C": 3.57, "Molière": 3.9}, "formulas'_errors_in_%_of_r²SCAN's_area": {"ZBL": 23.4, "Kr–C": 2.2, "Molière": 11.7}, "nuclear_stopping": {"Re on Re": {"energy_in_the_laboratory_eV": 600, "eV_Å²": {"r²SCAN": 1050.0, "ZBL": 1290.0}}}}, {"energy_eV": 1000, "area_Å²": {"r²SCAN": 2.15, "LDA": 2.14, "PBE0": 2.15, "ωB97M-V": 2.15, "ZBL": 2.55, "Kr–C": 2.18, "Molière": 2.49}, "formulas'_errors_in_%_of_r²SCAN's_area": {"ZBL": 18.6, "Kr–C": 1.7, "Molière": 15.8}, "nuclear_stopping": {"Re on Re": {"energy_in_the_laboratory_eV": 2000, "eV_Å²": {"r²SCAN": 2150.0, "ZBL": 2550.0}}}}, {"energy_eV": 3000, "area_Å²": {"r²SCAN": 1.28, "LDA": 1.28, "PBE0": 1.28, "ωB97M-V": 1.28, "ZBL": 1.48, "Kr–C": 1.29, "Molière": 1.51}, "formulas'_errors_in_%_of_r²SCAN's_area": {"ZBL": 15.7, "Kr–C": 0.8, "Molière": 18.6}, "nuclear_stopping": {"Re on Re": {"energy_in_the_laboratory_eV": 6000, "eV_Å²": {"r²SCAN": 3830.0, "ZBL": 4440.0}}}}]}, "electronic_states": {"about": "In r²SCAN. The screening is the energy as a share of the bare nuclei's repulsion. The spin is the excess of electrons with one spin over those with the other, or 2S. Where S² is well over S(S + 1), the determinant mixes several spin states, and its spin needn't be the true ground state's. Other methods' spins are given where their lowest configuration's differs. A dipole is positive if the second atom's end is. The next configuration's energy is over the lowest's, and is given only where one that was run lies within 1 eV. It has to differ in its numbers of σ, π, δ or φ electrons, or of doubly filled orbitals.", "values": [{"distance_Å": 0.45, "screening": 0.0412, "electrons": "49 σ, 64 π, 29 δ, 8 φ", "spin": 2, "S²": 2.01, "highest_filled_level_eV": -3.22, "spin_in_other_methods": {"LDA": 0, "PBE0": 0, "ωB97M-V": 0, "Hartree–Fock": 0}, "next_configuration_eV": 0.35, "starts_tried": 20}, {"distance_Å": 0.5, "screening": 0.0322, "electrons": "50 σ, 64 π, 28 δ, 8 φ", "spin": 0, "S²": 0.0, "highest_filled_level_eV": -4.21, "next_configuration_eV": 0.67, "starts_tried": 18}, {"distance_Å": 0.6, "screening": 0.0195, "electrons": "52 σ, 62 π, 28 δ, 8 φ", "spin": 2, "S²": 2.03, "highest_filled_level_eV": -3.44, "next_configuration_eV": 0.16, "starts_tried": 21}, {"distance_Å": 0.7, "screening": 0.0123, "electrons": "52 σ, 62 π, 28 δ, 8 φ", "spin": 4, "S²": 6.0, "highest_filled_level_eV": -4.07, "next_configuration_eV": 0.81, "starts_tried": 25}, {"distance_Å": 0.8, "screening": 0.00796, "electrons": "52 σ, 62 π, 28 δ, 8 φ", "spin": 4, "S²": 6.0, "highest_filled_level_eV": -4.31, "next_configuration_eV": 0.71, "starts_tried": 21}, {"distance_Å": 0.9, "screening": 0.00519, "electrons": "52 σ, 62 π, 28 δ, 8 φ", "spin": 2, "S²": 2.56, "highest_filled_level_eV": -4.69, "spin_in_other_methods": {"Hartree–Fock": 4}, "next_configuration_eV": 0.17, "starts_tried": 22}, {"distance_Å": 1.0, "screening": 0.00341, "electrons": "52 σ, 62 π, 28 δ, 8 φ", "spin": 2, "S²": 2.4, "highest_filled_level_eV": -4.53, "spin_in_other_methods": {"Hartree–Fock": 4}, "next_configuration_eV": 0.31, "starts_tried": 17}, {"distance_Å": 1.1, "screening": 0.00224, "electrons": "52 σ, 62 π, 28 δ, 8 φ", "spin": 2, "S²": 2.3, "highest_filled_level_eV": -4.36, "spin_in_other_methods": {"Hartree–Fock": 4}, "next_configuration_eV": 0.26, "starts_tried": 18}, {"distance_Å": 1.2, "screening": 0.00145, "electrons": "53 σ, 61 π, 28 δ, 8 φ", "spin": 2, "S²": 2.01, "highest_filled_level_eV": -4.22, "spin_in_other_methods": {"Hartree–Fock": 4}, "next_configuration_eV": 0.15, "starts_tried": 32}, {"distance_Å": 1.3, "screening": 0.000916, "electrons": "54 σ, 60 π, 28 δ, 8 φ", "spin": 0, "S²": 0.81, "highest_filled_level_eV": -3.88, "spin_in_other_methods": {"PBE0": 2, "Hartree–Fock": 2, "MP2": 2}, "next_configuration_eV": 0.02, "starts_tried": 29}, {"distance_Å": 1.4, "screening": 0.000549, "electrons": "53 σ, 60 π, 29 δ, 8 φ", "spin": 2, "S²": 2.01, "highest_filled_level_eV": -3.42, "spin_in_other_methods": {"LDA": 0}, "next_configuration_eV": 0.06, "starts_tried": 31}, {"distance_Å": 1.5, "screening": 0.000303, "electrons": "53 σ, 60 π, 29 δ, 8 φ", "spin": 2, "S²": 2.01, "highest_filled_level_eV": -3.63, "spin_in_other_methods": {"LDA": 0, "MP2": 0}, "next_configuration_eV": 0.1, "starts_tried": 29}, {"distance_Å": 1.6, "screening": 0.000142, "electrons": "53 σ, 60 π, 29 δ, 8 φ", "spin": 2, "S²": 2.02, "highest_filled_level_eV": -3.81, "spin_in_other_methods": {"LDA": 0}, "next_configuration_eV": 0.13, "starts_tried": 29}, {"distance_Å": 1.8, "screening": -2.27e-05, "electrons": "53 σ, 60 π, 29 δ, 8 φ", "spin": 2, "S²": 2.02, "highest_filled_level_eV": -4.15, "spin_in_other_methods": {"LDA": 0}, "next_configuration_eV": 0.14, "starts_tried": 34}, {"distance_Å": 2.0, "screening": -7.38e-05, "electrons": "53 σ, 60 π, 29 δ, 8 φ", "spin": 2, "S²": 2.65, "highest_filled_level_eV": -4.34, "spin_in_other_methods": {"ωB97M-V": 0}, "next_configuration_eV": 0.12, "starts_tried": 42}]}, "convergence_with_the_basis": [{"distance_Å": 0.6, "r²SCAN_eV": {"double_zeta": 2654.8, "triple_zeta": 2629.4, "quadruple_zeta": 2623.1}, "triple_over_quadruple_in_%": 0.2}, {"distance_Å": 1.0, "r²SCAN_eV": {"double_zeta": 281.6, "triple_zeta": 275.9, "quadruple_zeta": 272.3}, "triple_over_quadruple_in_%": 1.3}, {"distance_Å": 1.4, "r²SCAN_eV": {"double_zeta": 32.81, "triple_zeta": 31.78, "quadruple_zeta": 31.12}, "triple_over_quadruple_in_%": 2.1}, {"distance_Å": 1.6, "r²SCAN_eV": {"double_zeta": 7.796, "triple_zeta": 7.191, "quadruple_zeta": 6.97}, "triple_over_quadruple_in_%": 3.2}], "against_VASP": {"about": "How close VASP's PAW files can come. These are other runs than those above: r²SCAN without spin and with Fermi smearing of 0.3 eV, for the pair and its atoms, so that both codes treat spin and occupations alike. The values are free energies. VASP had its PBE-made files, a cubic box of 11 Å and the stated cutoff. Its error is against PySCF with all electrons, and includes those of its frozen cores, its overlapping spheres, its cutoff and its box, and that of PySCF's basis. The box's reached 3.5% in tests with Cs, at 3 eV. VASP's error is given as a percentage only where the all-electron repulsion is over 3 eV. A null is a run that didn't converge or finish, as VASP's may not where its spheres overlap far.", "values": [{"distance_Å": 1.2, "all_electrons_eV": 91.54, "VASP_eV": {"Re at 400 eV": 22.83, "Re_pv at 400 eV": 115.5, "Re_sv_GW at 900 eV": 97.02}, "error_in_%": {"Re at 400 eV": -75.1, "Re_pv at 400 eV": 26.2, "Re_sv_GW at 900 eV": 6.0}}, {"distance_Å": 1.3, "all_electrons_eV": 50.63, "VASP_eV": {"Re at 400 eV": 10.35, "Re_pv at 400 eV": 67.43, "Re_sv_GW at 900 eV": 54.4}, "error_in_%": {"Re at 400 eV": -79.6, "Re_pv at 400 eV": 33.2, "Re_sv_GW at 900 eV": 7.5}}, {"distance_Å": 1.4, "all_electrons_eV": 25.49, "VASP_eV": {"Re at 400 eV": 2.68, "Re_pv at 400 eV": 36.0, "Re_sv_GW at 900 eV": 27.62}, "error_in_%": {"Re at 400 eV": -89.5, "Re_pv at 400 eV": 41.3, "Re_sv_GW at 900 eV": 8.4}}, {"distance_Å": 1.5, "all_electrons_eV": 10.18, "VASP_eV": {"Re at 400 eV": -2.394, "Re_pv at 400 eV": 16.33, "Re_sv_GW at 900 eV": 11.28}, "error_in_%": {"Re at 400 eV": -123.5, "Re_pv at 400 eV": 60.4, "Re_sv_GW at 900 eV": 10.9}}, {"distance_Å": 1.6, "all_electrons_eV": 1.023, "VASP_eV": {"Re at 400 eV": -5.745, "Re_pv at 400 eV": 4.463, "Re_sv_GW at 900 eV": 1.575}}, {"distance_Å": 1.8, "all_electrons_eV": -7.162, "VASP_eV": {"Re at 400 eV": -9.014, "Re_pv at 400 eV": -6.183, "Re_sv_GW at 900 eV": -7.034}}, {"distance_Å": 2.0, "all_electrons_eV": -8.944, "VASP_eV": {"Re at 400 eV": -9.45, "Re_pv at 400 eV": -8.648, "Re_sv_GW at 900 eV": -8.911}}, {"distance_Å": 2.2, "all_electrons_eV": -8.282, "VASP_eV": {"Re at 400 eV": -8.391, "Re_pv at 400 eV": -8.163, "Re_sv_GW at 900 eV": -8.26}}, {"distance_Å": 2.4, "all_electrons_eV": -6.862, "VASP_eV": {"Re at 400 eV": -6.849, "Re_pv at 400 eV": -6.798, "Re_sv_GW at 900 eV": -6.834}}]}, "notes_on_the_results": {"doubts": ["At 1.2 Å a coupled-cluster amplitude is over 0.25, so one determinant describes the pair poorly, and MP2 and CCSD(T) are less sure there.", "At 1.5, 1.6, 1.8, 2 Å MP2 is over 1.5 eV and over 10% from CCSD(T), so its second order isn't enough there."]}, "run_times": ["a free atom's levels in PySCF, in r²SCAN and then Hartree–Fock, to choose its frozen core (1 atoms): 19 s on 16 vCPUs (AMD EPYC).", "all-electron runs of a free atom in PySCF: a search of its configurations in r²SCAN, and then LDA, PBE0, ωB97M-V, Hartree–Fock, MP2 and CCSD(T) (1 atoms): 161 s on 16 vCPUs (AMD EPYC).", "all-electron runs of the pair at each distance in PySCF: a search of its configurations in r²SCAN, and then LDA, PBE0, ωB97M-V, Hartree–Fock, MP2 and CCSD(T) (2 atoms): 19,137 s on 32 vCPUs (AMD EPYC).", "a search of the pair's configurations, in all-electron Hartree–Fock in PySCF (2 atoms): 10,089 s on 32 vCPUs (AMD EPYC).", "all-electron runs of a free atom in PySCF, from each high-spin filling of its s and d orbitals: r²SCAN, LDA, PBE0, ωB97M-V, Hartree–Fock, MP2 and CCSD(T) (1 atoms): 150 s on 16 vCPUs (AMD EPYC).", "all-electron r²SCAN single points without spin in PySCF, of the pair and its atoms (2 atoms): 656 s on 16 vCPUs (AMD EPYC)."]}